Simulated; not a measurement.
{"formula": "Yb(SeO3)F", "space_group": "P2_1/c", "property": "band gap and magnetic moments under pressure", "method": {"name": "r²SCAN, from cells of slightly less and more volume with the shape and atoms relaxed, at 0 K", "program": "dft", "known_error": "In our tests of r²SCAN on nine mostly stiff crystals without moments, the gap's dE/d ln V was on average 1.0 eV from the measured one and its dE/dP 7 meV per GPa, though a soft crystal's error per GPa can be many times that, and those tests say nothing of a magnet's slopes."}, "notes": ["The slopes leave out spin–orbit coupling, which can change them.", "The remaining notes are on the crystal's structure and ground state.", "r²SCAN binds trivalent Yb too weakly, by about 0.6 eV for each Yb atom beyond its usual error, and divalent YbCl₂ by 0.4, in our tests against measurement. It also puts Yb's filled 4f levels too high, which narrows the gap of a compound of divalent Yb or closes it.", "Beside the open 4f shell of trivalent Ce, Eu or Yb, the gap in r²SCAN usually opens at the 4f levels, and was 4 to 8 times too narrow in our tests on five oxides.", "r²SCAN can choose the wrong magnetic order, or give one to a crystal that really has none."], "caution": "The crystal's structure or ground state is in some doubt; see the notes after the results.", "structure": {"cell": {"a": 6.512, "b": 6.893, "c": 7.083, "beta": 98.63}, "sites": [["Yb", "4e", 0.1378, 0.1364, 0.3256], ["Se", "4e", 0.353, 0.6188, 0.2896], ["O", "4e", 0.1776, 0.6941, 0.7792], ["O", "4e", 0.1745, 0.0295, 0.6469], ["O", "4e", 0.4828, 0.1845, 0.3615], ["F", "4e", 0.1632, 0.1205, 0.0243]], "relaxed_in": "r²SCAN", "starting_structure": "a calculated one from the Materials Project"}, "values": {"gap_slope_with_pressure_meV_per_GPa": 22.7, "gap_slope_with_log_volume_eV": -1.52, "least_direct_gap_slope_with_log_volume_eV": -1.44, "log_moment_slope_with_log_volume": 0.01, "hydrostatic_bulk_modulus_GPa": 66.8}, "ground_state": {"method": "r²SCAN", "program": "dft", "energy_above_hull_meV_per_atom": 0, "band_gap_eV": 0.57, "band_gap_with_spin_orbit_eV": 0.59, "magnetic_order": "ferromagnetic", "kind_of_order_is_decided_in_this_method": false}, "notes_on_the_results": {"notes": ["With 2% less and more volume (steps of 0.02 in ln V), and the shape and atoms relaxed, in the same magnetic order, the pressure changes by +1.42 and −1.25 GPa, which is a bulk modulus of 66.8 GPa. Each 1% of volume changes a by 0.18%, b by 0.48% and c by 0.28%, and the angles too.", "The r²SCAN gap changes by +30 meV when squeezed and by −31 meV when stretched, so dE/d ln V is −1.52 eV and dE/dP is 22.7 meV per GPa.", "The least direct gap changes by +28 meV when squeezed and by −29 meV when stretched, so its dE/d ln V is −1.44 eV and its dE/dP is 21.5 meV per GPa.", "The integral of the spin density's size, which is 0.17 μB per atom, changes by −0.02% when squeezed and by +0.03% when stretched, so d ln m/d ln V is 0.01. The net moment doesn't change.", "The remaining notes are on the crystal's structure and ground state.", "The magnetic order is undecided, since the lowest states are too close to rank with confidence.", "The gap depends on the order: in r²SCAN and on the same k-points, another state, with opposed spins and no net moment, has a gap that is 0.09 eV wider."]}, "run_times": {"this_property": ["r²SCAN relaxation in a fixed cell, 7 runs (24 atoms, 126 k-points, spin-polarised): from 2.9 min (3 steps) to 14 min (7 steps) on 16 vCPUs (AMD EPYC), summing to 45 min.", "r²SCAN single point with band energies, 3 runs (24 atoms, 126 k-points, spin-polarised): from 98 s (bands at 50 k-points) to 2.1 min (bands at 60 k-points) on 16 vCPUs (AMD EPYC), summing to 5.7 min.", "Together these used 13 vCPU-hours."]}}